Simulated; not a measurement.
{"formula": "CaLaPtAu", "space_group": "Amm2", "property": "Bader charges", "method": {"name": "r²SCAN, with Bader's analysis of the density", "program": "our DFT code", "known_error": "In our tests on over 100 crystals, our DFT code's and VASP's mean charges of an element differed by 0.01 e in the median, and by about 0.3 e at most, in perchlorates, where our DFT code's match a calculation with all the electrons."}, "notes": ["A Bader charge is not an oxidation state: in a salt it's usually smaller, and in an alloy it also counts how the atoms share the space.", "Our own script averages the atoms' charges, and gives any maximum of the density on a bond between two like atoms of a non-metal or metalloid to those atoms.", "Electrons between the atoms, as in an electride, count as an atom's unless the density has a maximum there.", "The values leave out spin–orbit coupling."], "structure": {"cell": {"a": 4.425, "b": 4.024, "c": 11.338}, "sites": [["Ca", "2a", 0, 0, 0], ["La", "2b", 0.5, 0, 0.2756], ["Pt", "2a", 0, 0, 0.7295], ["Au", "2b", 0.5, 0, 0.5559]], "relaxed_in": "r²SCAN", "starting_structure": "a calculated one from the Alexandria database"}, "values": {"mean_charges_e": {"Ca": 1.4, "La": 1.52, "Pt": -1.57, "Au": -1.34}, "mean_basin_volumes_Å3": {"Ca": 14.2, "La": 22.6, "Pt": 31.8, "Au": 32.4}}, "ground_state": {"method": "r²SCAN", "program": "our DFT code", "energy_above_hull_meV_per_atom": 28, "magnetic_order": "none"}, "run_times": {"this_property": ["Our DFT code, r²SCAN single point with Bader charges (4 atoms, 2,112 k-points): 52 s on 4 vCPUs (AMD EPYC)."]}}